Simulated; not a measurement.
{"formula": "SrSeO4", "space_group": "P2_1/c", "property": "point defect", "of": {"defect": "Na on Sr's site"}, "method": {"name": "r²SCAN supercell at one k-point, searched from several starting structures in PBEsol, corrected for its size, and set against HSE06's band edges", "program": "VASP 6.6.1, with our DFT code for the band edges and the permittivity, and pydefect 0.10.1 for the correction", "known_error": "Twenty-four acceptors' levels were 0.26 eV from measured ones on average, and mostly too deep, and localised holes were up to 0.8 eV too deep; formation energies were 0.5 eV off for Schottky and Frenkel pairs, nearly all in halides, and a like calculation of neutral oxygen vacancies was 0.8 eV off."}, "notes": ["Charges from +3 to −1 were calculated, in a supercell of 72 atoms whose images lie 10.1 Å apart. There, at one mean-value k-point, away from Γ, VASP relaxed 15 defect structures with PBEsol, and then, with r²SCAN, the best at each charge that the defect held. A relaxation stops, often at its first step in the second functional, once it is predicted to gain under 4 meV more in the first or 8 meV in the second, and that gain is counted. One that runs out of steps may have up to 50 meV left. The size correction (after Kumagai and Oba) uses a static permittivity of 7.4 to 9.6 by axis.", "This Na has no valence electron left to give once the defect's charge is −1, so at +1 the further holes are on the host's atoms. Only the nearest neighbours are listed, so longer bonds may be left out. HSE06 often makes so wide a gap too narrow, by a few tenths of an eV or, in the widest, by over 2 eV, so levels may lie further from one edge or both than is given, and one just inside the true gap may be missed. The edges' error also passes into the formation energies of charged states, and of those with a shallow or localised carrier.", "The remaining notes are on the crystal's structure and ground state.", "The gap in r²SCAN is typically 20 to 30% too narrow, by our tests."], "caution": "Some of these results are doubtful; see the notes after them.", "structure": {"cell": {"a": 6.871, "b": 7.355, "c": 8.665, "beta": 127.03}, "sites": [["Sr", "4e", 0.1787, 0.1567, 0.2795], ["Se", "4e", 0.3085, 0.665, 0.1935], ["O", "4e", 0.1165, 0.6621, 0.6148], ["O", "4e", 0.1913, 0.5047, 0.2469], ["O", "4e", 0.3287, 0.6099, 0.0194], ["O", "4e", 0.4108, 0.2152, 0.1241]], "relaxed_in": "r²SCAN", "starting_structure": "a measured one from the Crystallography Open Database"}, "values": {"host_band_gap_eV": 5.96, "stable_charges": [1, 0, -1], "transition_levels": [{"charges": "+1/0", "above_valence_band_eV": null, "below_conduction_band_eV": null}, {"charges": "0/-1", "above_valence_band_eV": 1.59, "below_conduction_band_eV": 4.37, "kind": "hole localised at the defect"}], "formation_energy_with_fermi_level_at_valence_band_top_eV": {"+1": 1.51, "0": 2.06, "-1": 3.65}, "formation_energy_with_fermi_level_in_mid_gap_eV": 0.67, "growth_for_these_energies": {"chemical_potentials_from_elements_at_0_K_eV": {"Na": -3.14, "Sr": -6.99}, "in_equilibrium_with": ["solid SrSeO₃ from the Materials Project", "solid Na₂SeO₄ from the Materials Project", "solid SrSe₂O₅ from the Materials Project"]}, "unpaired_electrons": {"+1": 0, "0": 1, "-1": 0}, "capture_of_a_carrier": {"charge_before": 0, "captures": "electron", "zero_phonon_line_eV": 4.37, "relaxation_energy_eV": 1.41, "mean_phonon_energy_meV": 57, "huang_rhys_factor": 24.7, "classical_barrier_to_nonradiative_capture_eV": 1.56, "emission_peak_if_radiative_eV": 2.96, "emission_width_at_300_K_eV": 0.75}}, "ground_state": {"method": "r²SCAN", "program": "our DFT code", "energy_above_hull_meV_per_atom": 0, "magnetic_order": "none"}, "notes_on_the_results": {"notes": ["Aligned by the mean electrostatic potential, HSE06's valence-band top lies 0.84 eV below r²SCAN's, and its conduction-band bottom 0.48 eV above r²SCAN's, whose gap is 4.65 eV with the supercell's settings. Unless it is said below, a deep level stays put while those edges move, so its depth changes by that edge's shift.", "The level (+1/0) isn't settled, since if the localised hole comes out too deep, it comes out too near the valence band. The crossing (+1/−1) doesn't depend on that, and lies 1.07 eV above the valence-band top. At the level (0/−1) the hole is localised on a single O (one with 1 Na, 1 Se and 1 Sr neighbours). Its energy is taken from the orbital that it empties, in the distorted cell with that orbital filled, since r²SCAN would spread it out, and moves with the valence-band top from r²SCAN to HSE06.", "At a charge of −1, it has 8 O at 2.48 to 2.88 Å, where Sr had 9 O at 2.57 to 2.99 Å (of which 1 O is now 3.23 Å away). At a charge of +1, it has 7 O at 2.27 to 2.92 Å, where Sr had 9 O at 2.57 to 2.99 Å (of which 2 O are now 3.07 Å away), and lies 0.4 Å off the site, and 2 O atoms have moved 1.1 to 1.4 Å off their sites, and two O have formed a bond of 1.45 Å. At a charge of 0 the defect has the localised hole. 70% of its orbital is on one O, with 20% on another O nearby. The first O's bond to Se, of 1.64 Å, lengthens by 0.07 Å, its bond to Sr, of 2.56 Å, lengthens by 0.14 Å, and its bond to Na, of 2.63 Å, lengthens by 0.41 Å. The O moves 0.28 Å out of the plane of those three.", "By these energies the crystal can't form from O₂ at 1000 K and 1 bar (−1.10 eV for O), so the growth that needs the least of that gas is taken, whether or not it is the best.", "At a charge of 0 the defect can capture an electron from the conduction-band bottom, which frees 4.37 eV. The atoms then move, by 4.1 amu^½ Å in mass-weighted distance, and give 1.41 eV to phonons, so the emission peaks at 2.96 eV. Of that relaxation, 0.38 eV is the correction for the cell's size, mostly for the ions' polarisation beyond it. The motion and its forces are only those within the cell. By the forces that set off that motion, the phonons' mean energy is 57 meV, and so the Huang–Rhys factor is 25. That makes the band 0.67 eV wide at half its height in the cold, and 0.75 eV at 300 K. The two states' parabolas cross 1.6 eV up, which is the classical barrier to capture without light. Any error in HSE06's gap passes into these energies. Stiff modes rule the phonons' mean energy, so the Huang–Rhys factor is a lower bound. The electron is taken from its band's edge, though by this method it first traps itself in this crystal, by 1.30 eV, which would lower the zero-phonon line by as much. In our tests in GaN, this method's emission peaks were 0.15 to 0.9 eV too low.", "By this method a hole also traps itself in the perfect crystal, by 1.01 eV, so no more than the rest of its depth binds it to the defect.", "These numbers aren't settled, and are only for information. Counted from the valence-band top, the runs put the level (+1/0) at 0.55 eV.", "With the Fermi level less than 2.31 eV below the conduction-band bottom its energy is below zero, so it would form until it had pushed the Fermi level back."]}, "run_times": {"this_property": ["Our DFT code, r²SCAN single point (24 atoms, 36 k-points): 11 s on 4 vCPUs (AMD EPYC).", "Our DFT code, HSE06 single point with band energies (24 atoms, 20 k-points, bands at 1 k-point): 1.7 min on 16 vCPUs (Intel Xeon).", "Our DFT code, r²SCAN single point with band energies (24 atoms, 60 k-points, bands at 4 k-points): 24 s on 4 vCPUs (Intel Xeon Platinum 8488C).", "Our DFT code, r²SCAN DFPT Γ-point phonons, permittivity and Born charges with their ground state (24 atoms, 36 k-points, further k-points of its own for the field's response): 53 s on 16 vCPUs (AMD EPYC).", "pydefect, finite-size charge corrections, 24 runs: 2 to 5 s each on 4 vCPUs (AMD EPYC), summing to 94 s.", "Its runs, timed or not, include those on the perfect crystal, and any on an element, but not those behind its hull of competing phases."]}}